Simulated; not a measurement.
{"formula": "Sc2Pd2Ag", "space_group": "C2/c", "property": "relaxed structure and formation energy", "method": {"name": "r²SCAN", "program": "dft", "known_error": "On alloys and other crystals with few anions or none in our tests, it missed measured formation enthalpies by 0.05 eV per atom and volumes by 1.5% on average. Its competing phases and elements may have used any of our builds. Put on one zero, their energies agreed within 0.13 meV per atom in nine of ten, but about one magnetic run in fifty ended in another state."}, "notes": ["A learned potential took the relaxation's first steps, and DFT finished it. No distortion of lower symmetry was looked for, except any that an order of spins or orbitals brings, so the crystal may be unstable against one.", "The hull is built from a list of measured and predicted phases of these elements, in the same method. Most of those were relaxed by a learned potential and then loosely by DFT, which in a few left the potential's cell as it was.", "In our tests the cohesive energies of 22 transition metals missed by 0.4 eV per atom on average, and a compound carries its elements' errors in proportion.", "The states at the Fermi level are averaged over about 0.1 eV.", "The formation energy is relative to hcp Sc (ferromagnetic in r²SCAN, unlike the real metal; the moments lower that metal by about 40 meV per Sc atom), fcc Pd (ferromagnetic in r²SCAN, unlike the real metal; the moments lower that metal by about 10 meV per Pd atom) and fcc Ag.", "Our list of phases has no other structure of this formula, so none was compared."], "values": {"formation_energy_eV_per_atom": -0.641, "energy_above_hull_meV_per_atom": 90, "cohesive_energy_eV_per_atom": 4.47, "band_gap_eV": 0.0, "states_at_fermi_level_per_eV_per_atom": 0.57, "unenhanced_sommerfeld_coefficient_mJ_per_K2_per_mol_of_atoms": 1.33, "density_g_per_cm3": 7.52, "volume_Å3_per_atom": 18.13, "magnetic_order": "none", "dimensions_of_bonding": 3, "is_polar": false, "nearest_neighbours_Å": {"Pd–Pd": 2.64, "Pd–Ag": 2.77, "Sc–Pd": 2.78}, "neighbours": {"Sc": "6 Pd at 2.78 to 3.10 Å, 3 Ag (1 at 2.84, 1 at 2.90 and 1 at 3.19 Å) and 4 Sc (2 at 3.22, 1 at 3.50 and 1 at 3.52 Å)", "Pd": "2 Pd at 2.64 and 2.92 Å, 2 Ag at 2.77 and 2.78 Å and 6 Sc at 2.78 to 3.10 Å", "Ag": "4 Pd (2 at 2.77 and 2 at 2.78 Å) and 6 Sc (2 at 2.84, 2 at 2.90 and 2 at 3.19 Å)"}, "lowest_mixture_of_other_formulas": [{"formula": "ScPd", "space_group": "Pm-3m", "share_of_atoms": 0.4, "formation_energy_eV_per_atom": -0.908, "structure_is_from": "the Materials Project"}, {"formula": "Sc3Pd4", "space_group": "R-3", "share_of_atoms": 0.35, "formation_energy_eV_per_atom": -0.918, "structure_is_by_analogy": true}, {"formula": "ScAg4", "space_group": "I4/m", "share_of_atoms": 0.25, "formation_energy_eV_per_atom": -0.187, "structure_is_from": "the Materials Project"}], "energy_above_that_mixture_meV_per_atom": 90}, "structure": {"cell": {"a": 9.784, "b": 5.214, "c": 7.629, "beta": 111.29}, "sites": [["Sc", "8f", 0.1586, 0.1578, 0.1494], ["Pd", "8f", 0.1246, 0.3588, 0.4866], ["Ag", "4e", 0, 0.7656, 0.25]], "relaxed_in": "r²SCAN", "before_relaxation": {"source": "a calculated one from the Alexandria database", "space_group": "C2/c", "cell": {"a": 9.886, "b": 5.217, "c": 7.704, "beta": 111.76}, "sites": [["Sc", "8f", 0.1611, 0.1587, 0.1493], ["Pd", "8f", 0.1228, 0.3555, 0.4841], ["Ag", "4e", 0, 0.7735, 0.25]]}}, "notes_on_the_results": {"notes": ["No lower state came from starting with parallel or opposed spins."]}, "run_times": {"relaxation_and_ground_state": ["The learned potential PET-MAD, first guess at the structure, which DFT may not use (10 atoms): 23 s on 4 vCPUs (Intel Xeon).", "r²SCAN single point, 2 runs (10 atoms): 20 s (192 k-points, light settings) and 28 s (72 k-points, spin-polarised) on 4 vCPUs (Intel Xeon).", "r²SCAN single point, 9 runs: from 8 s (10 atoms, 192 k-points, spin-polarised, light settings) to 31 s (20 atoms, 96 k-points, spin-polarised, light settings) on 16 vCPUs, summing to 2.2 min.", "r²SCAN relaxation (10 atoms, 240 k-points, 7 steps): 20 s on 16 vCPUs (Intel Xeon).", "r²SCAN single point with band energies (10 atoms, 240 k-points, bands at 343 k-points): 33 s on 16 vCPUs (Intel Xeon).", "Together these used 55 vCPU-minutes."]}}